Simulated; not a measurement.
{"series": "addition to dangling bonds, as the site changes (reaction: SiHCl(g) → SiHCl*; crystal: Si; face: (001)-2×1; cover of the other sites: none)", "what_changes": "the site", "about": "These values are gathered from the members' own records, and the series may have further members that aren't given here. A pair of members is compared in the methods that have both. The methods disagree on it if two put it in opposite orders, each by more than any stated margin, and it's otherwise too close to tell if one is within that margin. Signs are counted likewise. A percentage is null where the mean size is within the margin. Agreement between methods doesn't show that they're right.", "quantities": [{"quantity": "the largest rise on the whole way from the reactants to the products, any desorption included, in eV", "methods_and_checks": ["Plane-wave PAW DFT on slabs in the DFT code, with no zero-point terms. A learned potential proposed the structures, r²SCAN+rVV10 converged them, and any other method is a single point on those. This sort of step missed our check against measurements. Against the measured activation energy of acetylene's sticking on Si(001), with zero-point terms added and the lowest of our mechanisms, r²SCAN+rVV10 was 0.50 eV too low (311% of its size). On the same structures the error was 0.48 eV (302%) in HSE06-D3(BJ), 0.41 eV (255%) in rev-vdW-DF2, 0.01 eV (6%) in RPBE. An apparent activation energy of sticking is only a rough measure of the saddle's energy from the gas. RPBE has no dispersion term, so can put a state that dispersion binds, as it does a large adsorbed molecule, far too high. The methods' agreement is therefore also counted without it."], "members": [{"member": "at neighbouring atoms of two dimers in one row (bare Si and bare Si)", "note": "No saddle was found. Its own record lists a doubt.", "r²SCAN+rVV10": 0.0}, {"member": "at the two atoms of one dimer (bare Si and bare Si)", "note": "No saddle was found.", "r²SCAN+rVV10": 0.0}]}, {"quantity": "the reaction energy, in eV", "methods_and_checks": ["Plane-wave PAW DFT on slabs in the DFT code, with no zero-point terms. A learned potential proposed the structures, r²SCAN+rVV10 converged them, and any other method is a single point on those. This sort of step missed our check against measurements. Against the measured activation energy of acetylene's sticking on Si(001), with zero-point terms added and the lowest of our mechanisms, r²SCAN+rVV10 was 0.50 eV too low (311% of its size). On the same structures the error was 0.48 eV (302%) in HSE06-D3(BJ), 0.41 eV (255%) in rev-vdW-DF2, 0.01 eV (6%) in RPBE. An apparent activation energy of sticking is only a rough measure of the saddle's energy from the gas. RPBE has no dispersion term, so can put a state that dispersion binds, as it does a large adsorbed molecule, far too high. The methods' agreement is therefore also counted without it."], "members": [{"member": "at neighbouring atoms of two dimers in one row (bare Si and bare Si)", "note": "Its own record lists a doubt.", "r²SCAN+rVV10": -3.34, "HSE06-D3(BJ)": -3.28, "rev-vdW-DF2": -2.72, "RPBE": -2.33}, {"member": "at the two atoms of one dimer (bare Si and bare Si)", "r²SCAN+rVV10": -3.24, "HSE06-D3(BJ)": -3.2, "rev-vdW-DF2": -2.78, "RPBE": -2.38}], "agreement": {"margin": 0.03, "all methods but RPBE": {"on_each_member's_sign": {"agree": 2, "disagree": 0}, "on_each_pair's_order": {"agree": 0, "disagree": 1}}, "all methods": {"on_each_member's_sign": {"agree": 2, "disagree": 0}, "on_each_pair's_order": {"agree": 0, "disagree": 1}}, "HSE06-D3(BJ) against r²SCAN+rVV10": {"on_each_member's_sign": {"agree": 2, "disagree": 0}, "on_each_pair's_order": {"agree": 1, "disagree": 0}, "mean_difference": 0.05, "mean_absolute_difference_as_percent_of_the_mean_size": 1.5, "mean_absolute_difference_in_changes_between_members_as_percent_of_their_mean_size": 20.0}, "rev-vdW-DF2 against r²SCAN+rVV10": {"on_each_member's_sign": {"agree": 2, "disagree": 0}, "on_each_pair's_order": {"agree": 0, "disagree": 1}, "mean_difference": 0.54, "mean_absolute_difference_as_percent_of_the_mean_size": 16.4, "mean_absolute_difference_in_changes_between_members_as_percent_of_their_mean_size": 160.0}, "RPBE against r²SCAN+rVV10": {"on_each_member's_sign": {"agree": 2, "disagree": 0}, "on_each_pair's_order": {"agree": 0, "disagree": 1}, "mean_difference": 0.935, "mean_absolute_difference_as_percent_of_the_mean_size": 28.4, "mean_absolute_difference_in_changes_between_members_as_percent_of_their_mean_size": 150.0}}}]}